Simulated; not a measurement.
{"formula": "Na2AgPdF6", "space_group": "P1", "property": "Bader charges", "method": {"name": "r²SCAN, with Bader's analysis of the density", "program": "our DFT code", "known_error": "In our tests on over 100 crystals, our DFT code's and VASP's mean charges of an element differed by 0.01 e in the median, and by about 0.3 e at most, in perchlorates, where our DFT code's match a calculation with all the electrons."}, "notes": ["Sites are numbered by element in the order of the structure's list, and are given only where an element's atoms differ by 0.05 e or more.", "A Bader charge is not an oxidation state: in a salt it's usually smaller, and in an alloy it also counts how the atoms share the space.", "Our own script averages the atoms' charges, and gives any maximum of the density on a bond between two like atoms of a non-metal or metalloid to those atoms.", "The remaining notes are on the crystal's structure and ground state.", "r²SCAN can choose the wrong magnetic order, or give one to a crystal that really has none."], "caution": "The crystal's structure or ground state is in some doubt; see the notes after the results.", "structure": {"cell": {"a": 5.642, "b": 5.665, "c": 5.987, "alpha": 62.95, "beta": 62.41, "gamma": 60.94}, "sites": [["Na", "1a", 0, 0, 0], ["Na", "1a", 0.4871, 0.4808, 0.5293], ["Ag", "1a", 0.2014, 0.1961, 0.3903], ["Pd", "1a", 0.6925, 0.6884, 0.9162], ["F", "1a", 0.047, 0.7842, 0.7039], ["F", "1a", 0.3384, 0.6003, 0.1524], ["F", "1a", 0.4184, 0.0676, 0.6928], ["F", "1a", 0.6044, 0.8913, 0.157], ["F", "1a", 0.7914, 0.4498, 0.7015], ["F", "1a", 0.8886, 0.3093, 0.1945]], "relaxed_in": "r²SCAN", "starting_structure": "a calculated one from the Alexandria database"}, "values": {"mean_charges_e": {"Na": 0.91, "Ag": 0.88, "Pd": 1.53, "F": -0.71}, "charges_of_unlike_sites_e": {"F1": -0.69, "F2": -0.68, "F3": -0.75, "F4": -0.68, "F5": -0.69, "F6": -0.74}, "mean_basin_volumes_Å3": {"Na": 8.4, "Ag": 18.8, "Pd": 12.9, "F": 15.4}}, "ground_state": {"method": "r²SCAN", "program": "our DFT code", "energy_above_hull_meV_per_atom": 27, "magnetic_order": "ferromagnetic"}, "notes_on_the_results": {"notes": ["The remaining notes are on the crystal's structure and ground state.", "Without a U, the gap in r²SCAN of a compound with moments on an open d shell can be several times too narrow."]}, "run_times": {"this_property": ["Our DFT code, r²SCAN single point with Bader charges (10 atoms, 336 k-points, spin-polarised): 36 s on 16 vCPUs (AMD EPYC)."]}}